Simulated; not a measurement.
{"series": "Loss of AsH3 from MBr3(AsH3) as a neutral molecule, in the gas", "what_changes": "the central atom, M", "about": "These values are gathered from the members' own records, and the series may have further members that aren't given here. A pair of members is compared in the methods that have both. The methods disagree on it if two put it in opposite orders, each by more than any stated margin, and it's otherwise too close to tell if one is within that margin. Signs are counted likewise. A percentage is null where the mean size is within the margin. Agreement between methods doesn't show that they're right.", "quantities": [{"quantity": "the reaction's enthalpy at 298 K, in kJ/mol", "methods_and_checks": ["Single points, in Gaussian bases, on PBE0-D3(BJ) structures, with shared vibrational and spin–orbit terms. CCSD(T) is in a triple-zeta basis, with MP2's correction to quadruple zeta. A member may never have been made. The check that follows covers only the members that are marked as within it. On 25 measured binding enthalpies of neutral ligands (mostly CO on transition metals, and amines and ethers on group 13), ωB97M-V is off by a mean of 13 kJ/mol (12%), and misses the marks that were set beforehand."], "members": [{"member": "BBr3(AsH3)", "note": "It's within the check.", "ωB97M-V": 9.7, "PBE0-D3(BJ)": 23.3, "r²SCAN-D4": 9.8, "ωB97M(2)": 14.3, "CCSD(T)": 12.2}, {"member": "AlBr3(AsH3)", "note": "It's within the check.", "ωB97M-V": 57.2, "PBE0-D3(BJ)": 67.4, "r²SCAN-D4": 58.9, "ωB97M(2)": 59.8, "CCSD(T)": 58.0}, {"member": "GaBr3(AsH3)", "note": "It's within the check.", "ωB97M-V": 44.6, "PBE0-D3(BJ)": 52.6, "r²SCAN-D4": 46.9, "ωB97M(2)": 48.9, "CCSD(T)": 46.5}, {"member": "InBr3(AsH3)", "note": "It's within the check.", "ωB97M-V": 48.7, "PBE0-D3(BJ)": 53.3, "r²SCAN-D4": 49.1, "ωB97M(2)": 52.7, "CCSD(T)": 49.5}], "agreement": {"margin": 4.0, "all methods": {"on_each_member's_sign": {"agree": 4, "disagree": 0}, "on_each_pair's_order": {"agree": 5, "disagree": 0, "too_close_to_tell": 1}}, "PBE0-D3(BJ) against ωB97M-V": {"on_each_member's_sign": {"agree": 4, "disagree": 0}, "on_each_pair's_order": {"agree": 5, "disagree": 0, "too_close_to_tell": 1}, "mean_difference": 9.1, "mean_absolute_difference_as_percent_of_the_mean_size": 22.7, "mean_absolute_difference_in_changes_between_members_as_percent_of_their_mean_size": 19.9}, "r²SCAN-D4 against ωB97M-V": {"on_each_member's_sign": {"agree": 4, "disagree": 0}, "on_each_pair's_order": {"agree": 5, "disagree": 0, "too_close_to_tell": 1}, "mean_difference": 1.12, "mean_absolute_difference_as_percent_of_the_mean_size": 2.8, "mean_absolute_difference_in_changes_between_members_as_percent_of_their_mean_size": 5.4}, "ωB97M(2) against ωB97M-V": {"on_each_member's_sign": {"agree": 4, "disagree": 0}, "on_each_pair's_order": {"agree": 5, "disagree": 0, "too_close_to_tell": 1}, "mean_difference": 3.87, "mean_absolute_difference_as_percent_of_the_mean_size": 9.7, "mean_absolute_difference_in_changes_between_members_as_percent_of_their_mean_size": 4.3}, "CCSD(T) against ωB97M-V": {"on_each_member's_sign": {"agree": 4, "disagree": 0}, "on_each_pair's_order": {"agree": 5, "disagree": 0, "too_close_to_tell": 1}, "mean_difference": 1.5, "mean_absolute_difference_as_percent_of_the_mean_size": 3.7, "mean_absolute_difference_in_changes_between_members_as_percent_of_their_mean_size": 4.2}}}, {"quantity": "the length of the bond that breaks, in Å", "methods_and_checks": ["Relaxed in PBE0-D3(BJ), in the DFT code. On 33 measured gas-phase bond lengths, PBE0-D3(BJ) is off by a mean of 0.009 Å (0.5%), and passes the marks that were set beforehand."], "members": [{"member": "BBr3(AsH3)", "PBE0-D3(BJ)": 2.092}, {"member": "AlBr3(AsH3)", "PBE0-D3(BJ)": 2.572}, {"member": "GaBr3(AsH3)", "PBE0-D3(BJ)": 2.591}, {"member": "InBr3(AsH3)", "PBE0-D3(BJ)": 2.81}]}]}